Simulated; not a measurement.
{"formula": "Sm2(C4O4)3·4H2O", "space_group": "P2_1/c", "property": "relaxed structure and formation energy", "method": {"name": "r²SCAN+rVV10", "program": "our DFT code", "known_error": "On molecular and organic crystals with hydrogen in our tests, none with a Hubbard U, it put 14 formation energies 0.1 eV per atom below their measured enthalpies, and made volumes 5% too small, on average. Its competing phases and elements may have used any of our builds. Put on one zero, their energies agreed within 0.13 meV per atom in nine of ten, but about one magnetic run in fifty ended in another state."}, "notes": ["A learned potential took the relaxation's first steps, and DFT finished it. No distortion of lower symmetry was looked for, except any that an order of spins or orbitals brings, so the crystal may be unstable against one.", "The hull is built from a list of measured and predicted phases of these elements, in the same method. Most of those were relaxed by a learned potential and then loosely by DFT, which in a few left the potential's cell as it was.", "The formation energy leaves out zero-point energy, which matters with so much hydrogen.", "A label such as H1 counts that element's sites, in the structure's order.", "Our list of phases has no other structure of this formula, so none was compared.", "The relaxed crystal is itself among the listed phases, one from the Materials Project.", "Sm is calculated as trivalent, with its 4f electrons held in the core, so their moment and levels are left out. Its PAW file is pslibrary's, regenerated with an added f projector that was set by agreement with VASP.", "Holding 4f in the core leaves false steps in formation energy from one lanthanide to the next. In our tests against measurement, and relative to La₂O₃, the sesquioxides in plain r²SCAN are bound too weakly by 0.4 eV for each Pr, 0.25 for Nd and 0.1 for Sm, and too strongly by up to 0.1 for Tb to Er and 0.2 for Tm. Gd's and Lu's, with 4f in the valence, are 0.15 and 0.2 too weak on that scale. The steps are smaller in alloys. The energy above the hull mostly cancels these steps. A frozen 4f shell overstates the lanthanides' contraction. In our r²SCAN tests against measured cells, insulators' volumes were typically 2% too large with Pr or Nd and 1 to 2% too small with Dy to Tm, against 0.5% too large with Y, La or Lu. Sm's empty 4f level may really lie below the conduction band, and narrow the gap.", "The gap in r²SCAN+rVV10 is usually too narrow, unless a real 4f level lies inside it."], "structure": {"cell": {"a": 6.959, "b": 16.458, "c": 6.883, "beta": 102.66}, "sites": [["Sm", "4e", 0.2413, 0.0804, 0.487], ["H", "4e", 0.0787, 0.0854, 0.0421], ["H", "4e", 0.0956, 0.613, 0.3563], ["H", "4e", 0.2761, 0.2161, 0.1843], ["H", "4e", 0.4862, 0.1768, 0.2239], ["C", "4e", 0.0644, 0.7037, 0.9177], ["C", "4e", 0.1706, 0.6287, 0.918], ["C", "4e", 0.2282, 0.749, 0.865], ["C", "4e", 0.3325, 0.6711, 0.8575], ["C", "4e", 0.3756, 0.0344, 0.9399], ["C", "4e", 0.4768, 0.009, 0.1396], ["O", "4e", 0.0236, 0.0786, 0.1603], ["O", "4e", 0.0989, 0.215, 0.5364], ["O", "4e", 0.1199, 0.5592, 0.9686], ["O", "4e", 0.2284, 0.0737, 0.8517], ["O", "4e", 0.2755, 0.6791, 0.3456], ["O", "4e", 0.3599, 0.1753, 0.2643], ["O", "4e", 0.4664, 0.015, 0.3187], ["O", "4e", 0.4954, 0.6546, 0.8218]], "relaxed_in": "r²SCAN+rVV10", "before_relaxation": {"source": "a measured one from the Crystallography Open Database", "space_group": "P2_1/c", "cell": {"a": 7.082, "b": 16.773, "c": 6.907, "beta": 101.58}, "sites": [["Sm", "4e", 0.2393, 0.08, 0.4885], ["H", "4e", 0.078, 0.089, 0.053], ["H", "4e", 0.087, 0.615, 0.339], ["H", "4e", 0.267, 0.215, 0.196], ["H", "4e", 0.475, 0.185, 0.241], ["C", "4e", 0.0675, 0.6981, 0.9098], ["C", "4e", 0.1728, 0.6251, 0.9128], ["C", "4e", 0.2296, 0.7433, 0.8593], ["C", "4e", 0.3344, 0.6667, 0.8573], ["C", "4e", 0.3762, 0.0325, 0.9388], ["C", "4e", 0.4759, 0.0105, 0.1381], ["O", "4e", 0.023, 0.0829, 0.1649], ["O", "4e", 0.0958, 0.2098, 0.5489], ["O", "4e", 0.1215, 0.5564, 0.962], ["O", "4e", 0.231, 0.069, 0.851], ["O", "4e", 0.2737, 0.686, 0.3398], ["O", "4e", 0.3533, 0.1777, 0.2658], ["O", "4e", 0.4625, 0.0188, 0.316], ["O", "4e", 0.498, 0.6506, 0.8275]]}}, "values": {"formation_energy_eV_per_atom": -1.173, "energy_above_hull_meV_per_atom": 237, "band_gap_eV": 3.09, "gap_is_direct": false, "least_direct_gap_eV": 3.14, "density_g_per_cm3": 3.06, "volume_Å3_per_atom": 10.12, "magnetic_order_without_4f_moments": "none", "dimensions_of_bonding": 2, "is_polar": false, "nearest_neighbours_Å": {"H–O": 0.98, "C–O": 1.24, "Sm–O": 2.35}, "neighbours": {"Sm": "9 O at 2.35 to 2.68 Å", "H1, H3 and H4": "1 O at 0.98 Å, facing 1 O at 1.81 to 1.85 Å (O–H···O 163 to 179°)", "H2": "1 O at 0.99 Å, facing 1 O at 1.67 Å (O–H···O 170°)", "C1, C2, C3, C4, C5 and C6": "1 O at 1.24 to 1.27 Å and 2 C at 1.44 to 1.48 Å", "O1 and O6": "2 H at 0.98 to 0.99 Å (107 to 108° apart) and 1 Sm at 2.42 to 2.45 Å", "O2, O4 and O8": "1 C at 1.24 to 1.26 Å and 1 Sm at 2.35 to 2.53 Å", "O3 and O7": "1 C at 1.25 to 1.27 Å and 2 Sm at 2.40 to 2.68 Å", "O5": "1 C at 1.24 Å"}, "lowest_mixture_of_other_formulas": [{"formula": "Sm2(CO3)3", "space_group": "I2_13", "share_of_atoms": 0.368, "formation_energy_eV_per_atom": -2.465, "structure_is_by_analogy": true}, {"formula": "H2O", "space_group": "R-3", "share_of_atoms": 0.316, "formation_energy_eV_per_atom": -1.067, "structure_is_from": "the Materials Project"}, {"formula": "C", "share_of_atoms": 0.197}, {"formula": "CO2", "space_group": "Pa-3", "share_of_atoms": 0.118, "formation_energy_eV_per_atom": -1.384, "structure_is_from": "the Materials Project"}], "energy_above_that_mixture_meV_per_atom": 237}, "measured": ["Measured at an unlisted temperature: a = 7.082 Å, b = 16.773 Å, c = 6.907 Å and β = 101.58° (Akkari et al., Acta Crystallographica E, 2008; COD 2220141). The relaxed volume is 4.3% smaller. In the measured cell, the relaxed fractional coordinates put every atom but H within 0.13 Å of its measured place, and every H within 0.21 Å. A measured place of H is often rough, above all where it was found with X-rays, which hardly see H and put it too near the atom that it is bonded to."], "notes_on_the_results": {"notes": ["Through its 9 O, Sm shares edges with 2 Sm. That count leaves out C.", "The strongest bonds, judged by their lengths, form layers, and the shortest contact between those is H–O at 1.67 Å. Between atoms other than H it is O–O at 2.65 Å.", "The formation energy is relative to rhombohedral Sm, H₂ molecules, graphite and O₂ molecules.", "No moments survive from a start with parallel spins.", "The band gap is indirect, from a point near k = (0.16, 0, 0.17) to the zone-boundary point k = (0, 0.5, 0.5). The least direct gap lies at a point near k = (0.06, 0, 0.44). Here k is in the reciprocal axes of the conventional cell."]}, "run_times": {"relaxation_and_ground_state": ["The learned potential PET-OMat, first guess at the structure, which DFT may not use (76 atoms): 31 s on 4 vCPUs (AMD EPYC).", "Our DFT code, r²SCAN+rVV10 single point (76 atoms, 12 k-points, spin-polarised): 11 s on 16 vCPUs (AMD EPYC).", "Our DFT code, r²SCAN+rVV10 relaxation, 2 runs (76 atoms): 19 s (12 k-points, 10 steps) and 54 s (60 k-points, 2 steps) on 16 vCPUs.", "Our DFT code, r²SCAN+rVV10 single point with band energies, 3 runs (76 atoms, 16 k-points): from 18 s (bands at 48 k-points) to 58 s (bands at 25 k-points) on 16 vCPUs, summing to 1.8 min.", "Together these used 52 vCPU-minutes."]}}